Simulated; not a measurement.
{"formula": "ZrGeO4", "space_group": "I4_1/a", "property": "relaxed structure and ground state", "method": {"name": "B3LYP", "program": "dft", "in_general": "The crystal is relaxed with density functional theory in a plane-wave PAW code, using B3LYP, a hybrid functional that was fitted to molecules, with a fifth of exact exchange, with spin. DFT starts from a learned potential's guess (PET-MAD or PET-OMat) where that lies near the starting structure, and from the starting structure too where the guess goes far. A few collinear magnetic orders are tried wherever a moment survives, and the relaxation keeps the starting symmetry unless such an order lowers it. All this is at 0 K, for perfectly ordered crystals, without zero-point energy, spin–orbit coupling, a Hubbard U or long-range dispersion forces. Here r²SCAN relaxes each crystal first and searches its magnetic orders. B3LYP then relaxes it again on a coarser k-mesh, and its energy is corrected to the usual mesh by the change that r²SCAN shows between the two. In HSE06, where we tested it, that leaves an error of about 2 meV per atom in an insulator, and up to 20 in a metal. Where both functionals give a crystal no moments and a gap of over 0.15 eV, and r²SCAN shows that the coarser mesh displaces its structure, that is corrected in the same way."}, "values": {"volume_Å3_per_atom": 10.69, "density_g_per_cm3": 5.9, "formation_energy_eV_per_atom": -2.738, "band_gap_eV": 5.94, "least_direct_gap_eV": 6.1, "magnetic_order": "none"}, "structure": {"origin_choice": 2, "cell": {"a": 4.9, "c": 10.688}, "sites": [["Zr", "4a", 0, 0.25, 0.125], ["Ge", "4b", 0, 0.25, 0.625], ["O", "16f", 0.1715, 0.0174, 0.2945]], "relaxed_in": "B3LYP", "starting_structure": "a measured one from the Crystallography Open Database", "before_relaxation": {"space_group": "I4_1/a", "origin_choice": 2, "cell": {"a": 4.866, "c": 10.55}, "sites": [["Zr", "4a", 0, 0.25, 0.125], ["Ge", "4b", 0, 0.25, 0.625], ["O", "16f", 0.1726, 0.0164, 0.2928]]}}, "measured": ["Measured at an unlisted temperature: a = 4.866 Å and c = 10.550 Å (Ennaciri et al., Materials Research Bulletin 19, 793, 1984; COD 1542115). The relaxed volume is 2.7% larger. In the measured cell, the relaxed fractional coordinates put every atom within 0.02 Å of its measured place."], "notes_on_the_results": {"notes": ["Relaxed ZrGeO₄: space group I4_1/a, 12 atoms in the primitive cell, 10.69 Å³ per atom, 5.90 g/cm³", "Neighbours: Zr has 8 O (4 at 2.15 and 4 at 2.30 Å) [ZrO₈ triangular dodecahedron]. Ge has 4 O at 1.78 Å [GeO₄ tetrahedron, angles 104 to 122°]. O has 1 Ge at 1.78 Å and 2 Zr at 2.15 and 2.30 Å. The shortest Zr–Ge distance is 3.47 Å, Zr–Zr 3.63 Å and Ge–Ge 3.63 Å.", "Formation energy: −2.738 eV per atom, from hcp Zr (space group P6_3/mmc), Ge (space group Fd-3m) and O₂ molecules.", "Magnetism: no moments.", "r²SCAN had relaxed the crystal to 10.48 Å³ per atom.", "Band gap (B3LYP): 5.94 eV, indirect, from Γ to a point near k = (0.54, 0.13, 0.03). The least direct gap is 6.10 eV, at a point near k = (0.57, 0.1, 0.02). On this structure r²SCAN's gap is 4.49 eV, and its least direct gap is 4.62 eV. Here k is in the reciprocal axes of the conventional cell."]}, "run_times": {"this_calculation": ["r²SCAN single point, 4 runs (12 atoms): from 8 s (32 k-points) to 20 s (288 k-points) on 4 vCPUs (Intel Xeon), summing to 52 s.", "r²SCAN relaxation (12 atoms, 75 k-points, 5 steps): 9 s on 4 vCPUs (Intel Xeon).", "B3LYP relaxation (12 atoms, 32 k-points, 6 steps): 35 s on 16 vCPUs (Intel Xeon).", "r²SCAN single point with band energies, 3 runs (12 atoms, 75 k-points): from 7 s (bands at 19 k-points) to 24 s (bands at 81 k-points) on 4 vCPUs (Intel Xeon), summing to 40 s.", "B3LYP single point with band energies (12 atoms, 4×4×4 k-mesh, bands at 3 k-points): 9 s on 16 vCPUs (AMD EPYC).", "Together these used 18 vCPU-minutes."]}}